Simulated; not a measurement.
{"fragment": "Al(CH3CH(CH2)CH3)2(EtCp)", "formula": "AlC15H27", "abbreviations": {"CH3CH(CH2)CH3": "isobutyl, C4H9", "EtCp": "ethylcyclopentadienyl, C7H9"}, "face": "NiAl(110)", "about": "Part of a network of reactions for the thermal atomic layer deposition of NiAl on itself. The slab was cut from the crystal at rev-vdW-DF2's lattice (a = 2.881 Å), and is 6.2 Å thick, with its lowest 50% of atoms held and Al and Ni outermost. In rev-vdW-DF2 it had the lowest surface energy of 8 endings of 5 low-index faces that aren't polar, each in its smallest cell, at chemical potentials midway between those of the film's equilibria with its two neighbouring solids. In rev-vdW-DF2's tests of this slab with Cl, CO and an adatom, a finer k-mesh than the energies' moved an energy of adsorption by up to 0.02 eV (1.2%), a wider cell (where the site was the same) by 0.01 eV (1.1%), and more held layers by 0.04 eV (2.9%), where the percentages are of those energies' mean size.", "method": "Plane-wave PAW DFT. rev-vdW-DF2 made the structures and vibrations, from starts that learned potentials proposed, and r²SCAN+rVV10, optB88-vdW and RPBE are single points on those structures. optB88-vdW is close kin to rev-vdW-DF2, so their agreement shows little, and RPBE has no dispersion, so it binds large fragments too weakly. A star marks what is adsorbed. Each fragment is alone in its cell on a clean face, where a film that grows is crowded and rough. Energies are electronic, with no zero-point energy unless they say so. The slab is Al56Ni56, with its lowest 56 atoms held, in a cell of 1.64 nm² by 27.5 Å, with a dipole correction. Its k-mesh is 2×2 shifted for structures and 3×3 for energies, which are extrapolated from a Gaussian smearing of 0.2 eV. Each energy had a search for lower electronic states. rev-vdW-DF2's also tested for a magnet, and the other methods have spin only where it found one. Free molecules and solids were relaxed in rev-vdW-DF2 too, in cells and meshes of their own, and each method has one cutoff for them and the slab. Atoms count as bonded within 1.22 times the sum of their covalent radii plus 0.1 Å, and hollows of different stacking aren't told apart. Wavenumbers are with the slab held still, so by the reduced mass the stretch of a bond to one of its atoms is too low, by up to about half where that atom is much the lighter.", "search": "The learned potential PET-MAD relaxed 112 starts, which were made by docking it at random sites. It then tried 96 changes to the lowest. Another learned potential relaxed 144 more starts. DFT relaxed 5 of the proposed structures.", "known_errors": ["Against 9 binding energies of H, O and small molecules on Ru, Rh and Ir, derived from measurements, the mean absolute error was 0.33 eV (29% of the mean size) in rev-vdW-DF2, 0.49 (43%) in r²SCAN+rVV10, 0.33 (29%) in optB88-vdW and 0.29 (25%) in RPBE. In rev-vdW-DF2, all of them were too strong. RPBE's error is mostly that of NH₃ and two alkanes, which it binds too weakly or not at all. In rev-vdW-DF2, 7 differences between them of over 0.2 eV (0.61 on average) were 25% off, and 100% had the right sign. So rev-vdW-DF2 missed our pass mark (0.2 eV and 25%, with differences under 50% off and 85% right in sign). Trends between faces are barely tested. No measured case had a halogen, a precursor or a large ligand, or was on Mo or a compound.", "In all 26 whole reactions that were checked against tabulated enthalpies (of metal halides, carbonyls and RuO₄), all four methods put the way from the gaseous precursor to the film too far uphill, by a mean 1.6 to 1.9 eV a molecule (47% to 57% of the mean size). Their spread doesn't show this error, and how it's shared among the steps is unknown.", "A random 75 early fragments were searched again, about three times as hard and from another seed. In rev-vdW-DF2 that found a state over 0.1 eV lower (3% of a mean formation energy) in 6 of them, by at most 0.8 eV. The larger ones among them had had about 50 to 65 starts on PET-MAD, where later ones have 112."], "first_starts_that_became_something_else_on_PET-MAD": {"Al(CH3CH(CH2)CH3)2* + (EtCp)*": 7, "Al(CH3CH(CH2)CH3)(EtCp)* + CH3CH(CH2)CH3*": 2, "Al(cyclo[C(CH2CH3)CHCCHCH])(CH3CH(CH2)CH3)2* + H*": 1}, "adsorption_energy_eV": {"reaction": "Al(CH3CH(CH2)CH3)2(EtCp)(g) → Al(CH3CH(CH2)CH3)2(EtCp)*", "rev-vdW-DF2": -1.23, "r²SCAN+rVV10": -1.29, "optB88-vdW": -1.4, "RPBE": 0.87, "range": "2.27 eV, 190% of their mean size (0.17 eV without RPBE)", "signs": "differ, but only by RPBE's"}, "formation_energy_eV": {"reaction": "Al(solid) + 15 CH4(g) → Al(CH3CH(CH2)CH3)2(EtCp)* + 16.5 H2(g)", "rev-vdW-DF2": 10.81, "r²SCAN+rVV10": 12.26, "optB88-vdW": 10.42, "RPBE": 15.35, "range": "4.93 eV, 40% of their mean size (1.84 eV without RPBE)", "signs": "agree"}, "desorption": {"about": "Whole, by detailed balance with an ideal gas, assuming that every collision sticks with no barrier, on 15 sites a nm². It may react sooner. The adsorbate's atoms vibrate harmonically on a rigid slab, with imaginary modes and those under 50 cm⁻¹ raised to that, which understates the entropy of what is loosely bound.", "°C": [200, 300, 400], "rev-vdW-DF2_zero_point_change_on_adsorbing_eV": -0.06, "free_energy_of_adsorption_at_10_Pa_eV": {"rev-vdW-DF2": [0.23, 0.54, 0.84], "r²SCAN+rVV10": [0.17, 0.48, 0.79], "optB88-vdW": [0.06, 0.37, 0.68]}, "log10_rate_constant_per_s": {"rev-vdW-DF2": [6.2, 8.4, 10.0], "r²SCAN+rVV10": [5.5, 7.9, 9.5], "optB88-vdW": [4.4, 6.9, 8.7], "range": [1.8, 1.5, 1.3]}, "unbound_at_this_structure_or_too_weakly_bound_for_a_rate_in": ["RPBE"]}, "in_rev-vdW-DF2": {"bonded": "Al to 1 Al and 1 Ni; C to 1 Al", "bonds_to_the_slab_Å": {"Al1–Ni(s)": [2.52], "Al1–Al(s)": [2.92], "C40–Al(s)": [2.52]}, "own_bonds_Å": {"Al1–C2": 2.02, "C2–C5": 1.52, "C5–C7": 1.53, "C5–C11": 1.53, "Al1–C15": 2.05, "C15–C18": 1.55, "C18–C20": 1.53, "C18–C24": 1.53, "C28–C32": 1.53, "C32–C35": 1.5, "C35–C36": 1.39, "Al1–C38": 2.18, "C36–C38": 1.44, "C38–C40": 1.46, "C35–C42": 1.43, "C40–C42": 1.41}, "bader_charge_e": -0.13, "bader_charges_e": {"Al1": 2.07, "C2": -0.62, "C5": 0.07, "C7": 0.02, "C11": 0.02, "C15": -0.68, "C18": 0.08, "C20": 0.02, "C24": 0.03, "C28": 0.03, "C32": 0.05, "C35": -0.04, "C36": -0.05, "C38": -0.45, "C40": -0.25, "C42": -0.11}, "work_function_eV": {"clean": 4.87, "with_it": 4.44}, "d_band_centre_of_the_bonded_atoms_when_clean_eV": -1.54, "largest_move_of_a_slab_atom_Å": 0.24, "wavenumbers_cm-1": "26 32 42 43 52 63 70 78 83 91 97 106 107 115 152 164 176 191 213 222 236 241 246 266 275 283 311 321 346 375 391 412 413 421 547 574 581 604 604 623 627 727 739 751 800 804 806 825 850 886 897 899 926 929 937 943 969 985 1005 1009 1010 1033 1042 1044 1051 1061 1135 1142 1147 1150 1179 1182 1204 1217 1241 1252 1276 1287 1290 1297 1309 1339 1346 1354 1357 1360 1363 1369 1380 1382 1421 1422 1430 1432 1435 1440 1441 1445 1447 1451 1453 1504 2569 2803 2844 2865 2870 2884 2900 2908 2910 2916 2921 2928 2929 2975 2978 2980 2984 2986 2990 2991 2993 3004 3014 3020 3034 3092 3125", "poses_and_their_eV_above_it_on_the_structures_mesh": [["Al to 1 Al and 1 Ni; C to 1 Al", 0.0], ["no bond to the slab", 0.21]], "structure_Å": "Al1 0.00 0.00 2.28; C2 -1.19 -1.38 3.16; H3 -0.77 -2.36 2.84; H4 -0.93 -1.31 4.24; C5 -2.71 -1.43 3.02; H6 -2.94 -1.50 1.92; C7 -3.40 -0.17 3.53; H8 -4.49 -0.24 3.43; H9 -3.17 0.00 4.60; H10 -3.08 0.72 2.98; C11 -3.31 -2.69 3.66; H12 -3.15 -2.69 4.75; H13 -2.84 -3.60 3.25; H14 -4.40 -2.75 3.47; C15 1.96 -0.38 2.76; H16 2.56 -1.06 2.11; H17 2.45 0.61 2.63; C18 2.16 -0.91 4.20; H19 1.37 -0.49 4.86; C20 2.06 -2.43 4.24; H21 1.11 -2.80 3.83; H22 2.88 -2.88 3.64; H23 2.16 -2.81 5.27; C24 3.52 -0.45 4.75; H25 4.33 -0.84 4.11; H26 3.60 0.65 4.76; H27 3.68 -0.82 5.77; C28 3.31 4.31 3.76; H29 3.32 3.75 4.70; H30 3.65 3.63 2.96; H31 4.04 5.13 3.84; C32 1.92 4.86 3.44; H33 1.96 5.50 2.54; H34 1.60 5.55 4.25; C35 0.86 3.81 3.26; C36 0.86 2.51 3.75; H37 1.67 2.05 4.31; C38 -0.37 1.84 3.40; H39 -0.86 1.19 4.14; C40 -1.17 2.84 2.71; H41 -2.25 2.78 2.54; C42 -0.41 4.02 2.63; H43 -0.77 4.97 2.23; Al(s) 1.62 -0.82 0.00; Ni(s) -0.68 0.08 -0.15; Al(s) -0.76 2.53 0.24"}, "doubts": ["Some of these results are doubtful; see the notes after them."], "notes_on_the_results": {"doubts": ["In DFT 3 of its 5 starts didn't stay whole, and the lowest of those became Al(CH3CH(CH2)CH3)2* + (EtCp)*, so this minimum may be a high and short-lived one, whose energy is no guide to how strongly the face binds it."]}, "run_times": ["a search for a fragment's poses with the learned potential PET-MAD (155 atoms): 1,819 s on 16 vCPUs (Intel Xeon).", "relaxations with a learned potential, and not DFT (155 atoms): 32 s on one shared H100.", "rev-vdW-DF2 relaxation of a slab, 6 runs (112 to 155 atoms): 39 to 1,447 s each on 16 vCPUs (AMD EPYC, Intel Xeon).", "rev-vdW-DF2 single point on a slab, with a search for lower electronic states, 3 runs (112 to 155 atoms): 33 to 406 s each on 16 vCPUs (AMD EPYC).", "r²SCAN+rVV10 single point on a slab, with a search for lower electronic states, 2 runs (112 to 155 atoms): 213 to 430 s each on 16 vCPUs (AMD EPYC, Intel Xeon).", "optB88-vdW single point on a slab, with a search for lower electronic states, 2 runs (112 to 155 atoms): 73 to 469 s each on 16 vCPUs (AMD EPYC, Intel Xeon).", "RPBE single point on a slab, with a search for lower electronic states, 2 runs (112 to 155 atoms): 48 to 111 s each on 16 vCPUs (AMD EPYC, Intel Xeon).", "rev-vdW-DF2 force constants of an adsorbate by finite differences in the DFT code, 8 runs (155 atoms): 895 to 4,085 s each on 16 vCPUs (AMD EPYC, Intel Xeon)."]}